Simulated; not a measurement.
{"formula": "BaYTe2F", "space_group": "P4/mmm", "property": "band gap", "method": {"name": "HSE06, without phonons or spin–orbit coupling, but for the values that name the coupling", "program": "dft", "known_error": "In our tests on 150 semiconductors to which it gave 1 to 4 eV, HSE06 missed the measured gap by 0.3 eV on average, and was up to about 1 eV too narrow in ionic ones."}, "notes": ["The change that spin–orbit coupling makes to the gap is from HSE06 made self-consistent with it."], "values": {"band_gap_eV": 1.49, "gap_type": "direct", "valence_top_at": "Γ", "conduction_bottom_at": "Γ", "least_direct_gap_eV": 1.49, "band_gap_with_spin_orbit_eV": 1.46, "least_direct_gap_with_spin_orbit_eV": 1.46}, "structure": {"cell": {"a": 6, "c": 4.368}, "sites": [["Ba", "1a", 0, 0, 0], ["Y", "1d", 0.5, 0.5, 0.5], ["Te", "2e", 0, 0.5, 0.5], ["F", "1c", 0.5, 0.5, 0]], "relaxed_in": "r²SCAN+rVV10", "starting_structure": "a calculated one from the Alexandria database"}, "ground_state": {"method": "r²SCAN+rVV10", "program": "dft", "energy_above_hull_meV_per_atom": 82, "band_gap_eV": 1.12, "band_gap_with_spin_orbit_eV": 1.1, "magnetic_order": "none"}, "run_times": {"this_property": ["HSE06 single point with band energies (5 atoms, 108 k-points, bands at 5 k-points): 13 s on 16 vCPUs (AMD EPYC).", "HSE06 single point (5 atoms, 36 k-points): 8 s on 16 vCPUs (AMD EPYC).", "HSE06+SOC single point (5 atoms, 36 k-points): 16 s on 16 vCPUs (AMD EPYC).", "Together these used 9.9 vCPU-minutes."]}}